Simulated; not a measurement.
{"formula": "PbHfO3", "space_group": "Pbam", "property": "relaxed structure and ground state", "method": {"name": "LAK", "program": "VASP 6.6.1", "in_general": "The crystal is relaxed with density functional theory in VASP, a plane-wave PAW code, using LAK, a meta-GGA functional, with spin. DFT starts from a learned potential's guess (PET-MAD or PET-OMat) where that lies near the starting structure, and from the starting structure too where the guess goes far. A few collinear magnetic orders are tried wherever a moment survives, and the relaxation keeps the starting symmetry unless such an order lowers it. All this is at 0 K, for perfectly ordered crystals, without zero-point energy, spin–orbit coupling, a Hubbard U or long-range dispersion forces. VASP gives the energies, forces and stresses, and our own optimiser moves the atoms and the cell, with the stress corrected for the finite cutoff.", "caveats": ["Spin–orbit coupling, which is left out, may narrow this gap. In our tests on 186 insulators with lead, pooled over methods from PBE and r²SCAN to hybrids and G₀W₀, it took 0.3 eV off the gap in the median, and up to 1.4."]}, "values": {"volume_Å3_per_atom": 14.49, "density_g_per_cm3": 9.94, "formation_energy_eV_per_atom": -2.826, "band_gap_eV": 3.43, "least_direct_gap_eV": 3.43, "magnetic_order": "none"}, "structure": {"cell": {"a": 5.924, "b": 11.824, "c": 8.276}, "sites": [["Pb", "4g", 0.2071, 0.1309, 0], ["Pb", "4h", 0.2016, 0.1259, 0.5], ["Hf", "8i", 0.2418, 0.3765, 0.2503], ["O", "4e", 0, 0, 0.2883], ["O", "4f", 0, 0.5, 0.2662], ["O", "4g", 0.208, 0.8978, 0], ["O", "4h", 0.2295, 0.8488, 0.5], ["O", "8i", 0.0269, 0.2404, 0.225]], "relaxed_in": "LAK", "starting_structure": "a measured one from the Crystallography Open Database", "before_relaxation": {"space_group": "Pbam", "cell": {"a": 5.84, "b": 11.706, "c": 8.175}, "sites": [["Pb", "4g", 0.2072, 0.1298, 0], ["Pb", "4h", 0.2114, 0.1232, 0.5], ["Hf", "8i", 0.2421, 0.3745, 0.2545], ["O", "4e", 0, 0, 0.2932], ["O", "4f", 0, 0.5, 0.265], ["O", "4g", 0.1996, 0.9017, 0], ["O", "4h", 0.2329, 0.8439, 0.5], ["O", "8i", 0.028, 0.241, 0.219]]}}, "measured": ["Measured at an unlisted temperature: a = 5.840 Å, b = 11.706 Å and c = 8.175 Å (Philosophical Magazine, Part A 79, 847, 1999; COD 1521291). The relaxed volume is 3.7% larger. In the measured cell, the relaxed fractional coordinates put every atom within 0.07 Å of its measured place."], "notes_on_the_results": {"notes": ["Relaxed PbHfO₃: space group Pbam, 40 atoms in the primitive cell, 14.49 Å³ per atom, 9.94 g/cm³", "Neighbours: Pb1 has 4 O (1 at 2.48, 2 at 2.51 and 1 at 2.76 Å) [PbO₄, all to one side, with angles of 69, 82, 96 and 121°; 4 more O at 3.06 to 3.10 Å]. Pb2 has 8 O at 2.57 to 3.01 Å [3 more O at 3.28 to 3.37 Å]. Hf has 6 O at 2.05 to 2.19 Å [HfO₆ octahedron, angles 83 to 98°]. O1, O3 and O4 have 2 Hf at 2.10 to 2.14 Å (159 to 163° apart) and 2 Pb at 2.48 to 2.76 Å. O2 has 2 Hf at 2.05 Å (173° apart) and 2 Pb at 3.01 Å. O5 has 2 Hf at 2.06 and 2.19 Å (163° apart) and 2 Pb at 2.51 and 2.84 Å. The shortest Pb–Hf distance is 3.42 Å and Pb–Pb 3.82 Å.", "Formation energy: −2.826 eV per atom, from fcc Pb (space group Fm-3m), hcp Hf (space group P6_3/mmc) and O₂ molecules.", "Magnetism: no moments survive from a start with parallel spins.", "Band gap (LAK): 3.43 eV, direct, at Γ. Spin–orbit coupling, which is left out, may narrow this gap. In our tests on 186 insulators with lead, pooled over methods from PBE and r²SCAN to hybrids and G₀W₀, it took 0.3 eV off the gap in the median, and up to 1.4."]}, "run_times": {"this_calculation": ["The learned potential PET-MAD, first guess at the structure, which DFT may not use (40 atoms): 22 s on 4 vCPUs (AMD EPYC).", "VASP, LAK single point (40 atoms, 12 k-points, spin-polarised, light settings): 21 min on 4 vCPUs (Intel Xeon).", "VASP, LAK single point (40 atoms, 36 k-points): 14 min on 16 vCPUs (AMD EPYC).", "The learned potential PET-OMat, finite-difference Hessian to precondition DFT's relaxation (40 atoms): 14 s on 4 vCPUs (AMD EPYC).", "VASP, LAK relaxation (40 atoms, 12 k-points, 4 steps): 17 min on 16 vCPUs (AMD EPYC).", "VASP, LAK single point with band energies (40 atoms, 16 k-points, bands at 50 k-points): 32 min on 16 vCPUs (AMD EPYC).", "Together these used 18 vCPU-hours."]}}